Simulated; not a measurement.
{"series": "Core levels after adsorption of SiMe3(NMe2) on hydroxylated amorphous oxides", "what_changes": "the oxide", "about": "These values are gathered from the members' own records, and the series may have further members that aren't given here. A pair of members is compared in the methods that have both. The methods disagree on it if two put it in opposite orders, each by more than any stated margin, and it's otherwise too close to tell if one is within that margin. Signs are counted likewise. A percentage is null where the mean size is within the margin. Agreement between methods doesn't show that they're right.", "quantities": [{"quantity": "Si 2p3/2 binding energy from the clean face's vacuum level, in eV", "methods_and_checks": ["Plane-wave PAW DFT in VASP 6.6.1, as the difference of total energies with and without a core hole, corrected on a surface for the hole's periodic images. Each functional takes the same structure, which r²SCAN+rVV10 in our DFT code relaxed, mostly from a learned potential's proposal. Each element's binding energies are tied to one measured line, so the functionals' agreement on their size shows little, and it's their changes between members that test them. The runs have a frozen core, and on our test molecules r²SCAN's 2p shifts of Al, Si, P and S were on average 6 to 7% larger than all-electron PySCF's, by up to 0.6 eV, and some metals' were off by as large a share or more. A small shift whose initial- and final-state parts nearly cancel can be off by a larger one. A member with unlike atoms of an element gives the sort that its note names. Unless the quantity names an element, that atom can be of another element from one member to the next, as the one that binds comes first. Outside metals each face has its own zero, its vacuum level, so a change of binding energy between faces includes that of their potentials, and spectra wouldn't show it as it stands. Members can differ in their site and coverage, and their own records have the known errors."], "members": [{"member": "amorphous Al₂O₃ with 7.2 OH per nm²", "note": "2p3/2 of Si in SiMe3(NMe2), bonded to N and 3 C; its sort is unchecked against measurements", "r²SCAN": 106.32, "HSE06": 106.37, "PBEsol": 106.25}, {"member": "amorphous SiO₂ with 4.1 OH per nm²", "note": "2p3/2 of Si in SiMe3(NMe2) (which has no bond to the surface), bonded to N and 3 C; its sort is unchecked against measurements", "r²SCAN": 105.99, "HSE06": 106.01, "PBEsol": 105.94}, {"member": "amorphous InGaZnO₄ with 6.9 OH per nm²", "note": "2p3/2 of Si in SiMe3(NMe2) (which has no bond to the surface), bonded to N and 3 C; its sort is unchecked against measurements", "r²SCAN": 105.4, "HSE06": 105.45, "PBEsol": 105.33}, {"member": "amorphous HfO₂ with 6.7 OH per nm²", "note": "2p3/2 of Si in SiMe3(NMe2), bonded to N and 3 C; its sort is unchecked against measurements", "r²SCAN": 105.38, "HSE06": 105.42, "PBEsol": 105.31}, {"member": "amorphous Ta₂O₅ with 4.7 OH per nm²", "note": "2p3/2 of Si in SiMe3(NMe2), bonded to N and 3 C; its sort is unchecked against measurements", "r²SCAN": 105.24, "HSE06": 105.29, "PBEsol": 105.19}], "agreement": {"margin": 0.1, "all methods": {"on_each_member's_sign": {"agree": 5, "disagree": 0}, "on_each_pair's_order": {"agree": 9, "disagree": 0, "too_close_to_tell": 1}}, "HSE06 against r²SCAN": {"on_each_member's_sign": {"agree": 5, "disagree": 0}, "on_each_pair's_order": {"agree": 9, "disagree": 0, "too_close_to_tell": 1}, "mean_difference": 0.042, "mean_absolute_difference_as_percent_of_the_mean_size": 0.0, "mean_absolute_difference_in_changes_between_members_as_percent_of_their_mean_size": 2.5}, "PBEsol against r²SCAN": {"on_each_member's_sign": {"agree": 5, "disagree": 0}, "on_each_pair's_order": {"agree": 9, "disagree": 0, "too_close_to_tell": 1}, "mean_difference": -0.062, "mean_absolute_difference_as_percent_of_the_mean_size": 0.1, "mean_absolute_difference_in_changes_between_members_as_percent_of_their_mean_size": 2.2}}}, {"quantity": "shift from free SiMe3(NMe2)'s Si bonded to N and 3 C, in eV", "methods_and_checks": ["Plane-wave PAW DFT in VASP 6.6.1, as the difference of total energies with and without a core hole, corrected on a surface for the hole's periodic images. Each functional takes the same structure, which r²SCAN+rVV10 in our DFT code relaxed, mostly from a learned potential's proposal. Each element's binding energies are tied to one measured line, so the functionals' agreement on their size shows little, and it's their changes between members that test them. The runs have a frozen core, and on our test molecules r²SCAN's 2p shifts of Al, Si, P and S were on average 6 to 7% larger than all-electron PySCF's, by up to 0.6 eV, and some metals' were off by as large a share or more. A small shift whose initial- and final-state parts nearly cancel can be off by a larger one. A member with unlike atoms of an element gives the sort that its note names. Unless the quantity names an element, that atom can be of another element from one member to the next, as the one that binds comes first. Outside metals each face has its own zero, its vacuum level, so a change of binding energy between faces includes that of their potentials, and spectra wouldn't show it as it stands. Members can differ in their site and coverage, and their own records have the known errors."], "members": [{"member": "amorphous Al₂O₃ with 7.2 OH per nm²", "note": "2p3/2 of Si in SiMe3(NMe2), bonded to N and 3 C; counted from free SiMe3(NMe2)'s Si bonded to N and 3 C; its sort is unchecked against measurements", "r²SCAN": 0.46, "HSE06": 0.5, "PBEsol": 0.39}, {"member": "amorphous SiO₂ with 4.1 OH per nm²", "note": "2p3/2 of Si in SiMe3(NMe2) (which has no bond to the surface), bonded to N and 3 C; counted from free SiMe3(NMe2)'s Si bonded to N and 3 C; its sort is unchecked against measurements", "r²SCAN": 0.13, "HSE06": 0.13, "PBEsol": 0.09}, {"member": "amorphous InGaZnO₄ with 6.9 OH per nm²", "note": "2p3/2 of Si in SiMe3(NMe2) (which has no bond to the surface), bonded to N and 3 C; counted from free SiMe3(NMe2)'s Si bonded to N and 3 C; its sort is unchecked against measurements", "r²SCAN": -0.45, "HSE06": -0.43, "PBEsol": -0.53}, {"member": "amorphous HfO₂ with 6.7 OH per nm²", "note": "2p3/2 of Si in SiMe3(NMe2), bonded to N and 3 C; counted from free SiMe3(NMe2)'s Si bonded to N and 3 C; its sort is unchecked against measurements", "r²SCAN": -0.47, "HSE06": -0.46, "PBEsol": -0.55}, {"member": "amorphous Ta₂O₅ with 4.7 OH per nm²", "note": "2p3/2 of Si in SiMe3(NMe2), bonded to N and 3 C; counted from free SiMe3(NMe2)'s Si bonded to N and 3 C; its sort is unchecked against measurements", "r²SCAN": -0.61, "HSE06": -0.59, "PBEsol": -0.67}], "agreement": {"margin": 0.1, "all methods": {"on_each_member's_sign": {"agree": 4, "disagree": 0, "too_close_to_tell": 1}, "on_each_pair's_order": {"agree": 9, "disagree": 0, "too_close_to_tell": 1}}, "HSE06 against r²SCAN": {"on_each_member's_sign": {"agree": 5, "disagree": 0}, "on_each_pair's_order": {"agree": 9, "disagree": 0, "too_close_to_tell": 1}, "mean_difference": 0.018, "mean_absolute_difference_as_percent_of_the_mean_size": 4.2, "mean_absolute_difference_in_changes_between_members_as_percent_of_their_mean_size": 3.3}, "PBEsol against r²SCAN": {"on_each_member's_sign": {"agree": 4, "disagree": 0, "too_close_to_tell": 1}, "on_each_pair's_order": {"agree": 9, "disagree": 0, "too_close_to_tell": 1}, "mean_difference": -0.066, "mean_absolute_difference_as_percent_of_the_mean_size": 15.6, "mean_absolute_difference_in_changes_between_members_as_percent_of_their_mean_size": 3.6}}}, {"quantity": "N 1s binding energy from the clean face's vacuum level, in eV", "methods_and_checks": ["Plane-wave PAW DFT in VASP 6.6.1, as the difference of total energies with and without a core hole, corrected on a surface for the hole's periodic images. Each functional takes the same structure, which r²SCAN+rVV10 in our DFT code relaxed, mostly from a learned potential's proposal. Each element's binding energies are tied to one measured line, so the functionals' agreement on their size shows little, and it's their changes between members that test them. The runs have a frozen core, and on our test molecules r²SCAN's 2p shifts of Al, Si, P and S were on average 6 to 7% larger than all-electron PySCF's, by up to 0.6 eV, and some metals' were off by as large a share or more. A small shift whose initial- and final-state parts nearly cancel can be off by a larger one. A member with unlike atoms of an element gives the sort that its note names. Unless the quantity names an element, that atom can be of another element from one member to the next, as the one that binds comes first. Outside metals each face has its own zero, its vacuum level, so a change of binding energy between faces includes that of their potentials, and spectra wouldn't show it as it stands. Members can differ in their site and coverage, and their own records have the known errors."], "members": [{"member": "amorphous Al₂O₃ with 7.2 OH per nm²", "note": "1s of N in SiMe3(NMe2), bonded to 2 C and Si, and to Al of the surface; its sort is unchecked against measurements", "r²SCAN": 404.9, "HSE06": 405.0, "PBEsol": 404.97}, {"member": "amorphous SiO₂ with 4.1 OH per nm²", "note": "1s of N in SiMe3(NMe2) (which has no bond to the surface), bonded to 2 C and Si; its sort is unchecked against measurements", "r²SCAN": 404.5, "HSE06": 404.55, "PBEsol": 404.62}, {"member": "amorphous InGaZnO₄ with 6.9 OH per nm²", "note": "1s of N in SiMe3(NMe2) (which has no bond to the surface), bonded to 2 C and Si; its sort is unchecked against measurements", "r²SCAN": 403.63, "HSE06": 403.69, "PBEsol": 403.73}, {"member": "amorphous HfO₂ with 6.7 OH per nm²", "note": "1s of N in SiMe3(NMe2), bonded to 2 C and Si, and to Hf of the surface; its sort is unchecked against measurements", "r²SCAN": 403.47, "HSE06": 403.53, "PBEsol": 403.54}, {"member": "amorphous Ta₂O₅ with 4.7 OH per nm²", "note": "1s of N in SiMe3(NMe2), bonded to 2 C and Si, and to Ta of the surface; its sort is unchecked against measurements", "r²SCAN": 403.41, "HSE06": 403.5, "PBEsol": 403.52}], "agreement": {"margin": 0.1, "all methods": {"on_each_member's_sign": {"agree": 5, "disagree": 0}, "on_each_pair's_order": {"agree": 9, "disagree": 0, "too_close_to_tell": 1}}, "HSE06 against r²SCAN": {"on_each_member's_sign": {"agree": 5, "disagree": 0}, "on_each_pair's_order": {"agree": 9, "disagree": 0, "too_close_to_tell": 1}, "mean_difference": 0.072, "mean_absolute_difference_as_percent_of_the_mean_size": 0.0, "mean_absolute_difference_in_changes_between_members_as_percent_of_their_mean_size": 3.2}, "PBEsol against r²SCAN": {"on_each_member's_sign": {"agree": 5, "disagree": 0}, "on_each_pair's_order": {"agree": 9, "disagree": 0, "too_close_to_tell": 1}, "mean_difference": 0.094, "mean_absolute_difference_as_percent_of_the_mean_size": 0.0, "mean_absolute_difference_in_changes_between_members_as_percent_of_their_mean_size": 3.5}}}, {"quantity": "shift from free SiMe3(NMe2)'s N bonded to 2 C and Si, in eV", "methods_and_checks": ["Plane-wave PAW DFT in VASP 6.6.1, as the difference of total energies with and without a core hole, corrected on a surface for the hole's periodic images. Each functional takes the same structure, which r²SCAN+rVV10 in our DFT code relaxed, mostly from a learned potential's proposal. Each element's binding energies are tied to one measured line, so the functionals' agreement on their size shows little, and it's their changes between members that test them. The runs have a frozen core, and on our test molecules r²SCAN's 2p shifts of Al, Si, P and S were on average 6 to 7% larger than all-electron PySCF's, by up to 0.6 eV, and some metals' were off by as large a share or more. A small shift whose initial- and final-state parts nearly cancel can be off by a larger one. A member with unlike atoms of an element gives the sort that its note names. Unless the quantity names an element, that atom can be of another element from one member to the next, as the one that binds comes first. Outside metals each face has its own zero, its vacuum level, so a change of binding energy between faces includes that of their potentials, and spectra wouldn't show it as it stands. Members can differ in their site and coverage, and their own records have the known errors."], "members": [{"member": "amorphous Al₂O₃ with 7.2 OH per nm²", "note": "1s of N in SiMe3(NMe2), bonded to 2 C and Si, and to Al of the surface; counted from free SiMe3(NMe2)'s N bonded to 2 C and Si; its sort is unchecked against measurements", "r²SCAN": 1.17, "HSE06": 1.23, "PBEsol": 1.08}, {"member": "amorphous SiO₂ with 4.1 OH per nm²", "note": "1s of N in SiMe3(NMe2) (which has no bond to the surface), bonded to 2 C and Si; counted from free SiMe3(NMe2)'s N bonded to 2 C and Si; its sort is unchecked against measurements", "r²SCAN": 0.77, "HSE06": 0.78, "PBEsol": 0.73}, {"member": "amorphous InGaZnO₄ with 6.9 OH per nm²", "note": "1s of N in SiMe3(NMe2) (which has no bond to the surface), bonded to 2 C and Si; counted from free SiMe3(NMe2)'s N bonded to 2 C and Si; its sort is unchecked against measurements", "r²SCAN": -0.1, "HSE06": -0.07, "PBEsol": -0.16}, {"member": "amorphous HfO₂ with 6.7 OH per nm²", "note": "1s of N in SiMe3(NMe2), bonded to 2 C and Si, and to Hf of the surface; counted from free SiMe3(NMe2)'s N bonded to 2 C and Si; its sort is unchecked against measurements", "r²SCAN": -0.27, "HSE06": -0.23, "PBEsol": -0.35}, {"member": "amorphous Ta₂O₅ with 4.7 OH per nm²", "note": "1s of N in SiMe3(NMe2), bonded to 2 C and Si, and to Ta of the surface; counted from free SiMe3(NMe2)'s N bonded to 2 C and Si; its sort is unchecked against measurements", "r²SCAN": -0.32, "HSE06": -0.27, "PBEsol": -0.37}], "agreement": {"margin": 0.1, "all methods": {"on_each_member's_sign": {"agree": 4, "disagree": 0, "too_close_to_tell": 1}, "on_each_pair's_order": {"agree": 9, "disagree": 0, "too_close_to_tell": 1}}, "HSE06 against r²SCAN": {"on_each_member's_sign": {"agree": 4, "disagree": 0, "too_close_to_tell": 1}, "on_each_pair's_order": {"agree": 9, "disagree": 0, "too_close_to_tell": 1}, "mean_difference": 0.038, "mean_absolute_difference_as_percent_of_the_mean_size": 7.2, "mean_absolute_difference_in_changes_between_members_as_percent_of_their_mean_size": 3.0}, "PBEsol against r²SCAN": {"on_each_member's_sign": {"agree": 4, "disagree": 0, "too_close_to_tell": 1}, "on_each_pair's_order": {"agree": 9, "disagree": 0, "too_close_to_tell": 1}, "mean_difference": -0.064, "mean_absolute_difference_as_percent_of_the_mean_size": 12.2, "mean_absolute_difference_in_changes_between_members_as_percent_of_their_mean_size": 3.2}}}, {"quantity": "C 1s binding energy from the clean face's vacuum level, in eV", "methods_and_checks": ["Plane-wave PAW DFT in VASP 6.6.1, as the difference of total energies with and without a core hole, corrected on a surface for the hole's periodic images. Each functional takes the same structure, which r²SCAN+rVV10 in our DFT code relaxed, mostly from a learned potential's proposal. Each element's binding energies are tied to one measured line, so the functionals' agreement on their size shows little, and it's their changes between members that test them. The runs have a frozen core, and on our test molecules r²SCAN's 2p shifts of Al, Si, P and S were on average 6 to 7% larger than all-electron PySCF's, by up to 0.6 eV, and some metals' were off by as large a share or more. A small shift whose initial- and final-state parts nearly cancel can be off by a larger one. A member with unlike atoms of an element gives the sort that its note names. Unless the quantity names an element, that atom can be of another element from one member to the next, as the one that binds comes first. Outside metals each face has its own zero, its vacuum level, so a change of binding energy between faces includes that of their potentials, and spectra wouldn't show it as it stands. Members can differ in their site and coverage, and their own records have the known errors."], "members": [{"member": "amorphous Al₂O₃ with 7.2 OH per nm²", "note": "1s of C in SiMe3(NMe2), bonded to 3 H and N; its sort is unchecked against measurements", "r²SCAN": 291.2, "HSE06": 291.26, "PBEsol": 291.1}, {"member": "amorphous SiO₂ with 4.1 OH per nm²", "note": "1s of C in SiMe3(NMe2) (which has no bond to the surface), bonded to 3 H and Si; its sort is unchecked against measurements", "r²SCAN": 289.43, "HSE06": 289.45, "PBEsol": 289.44}, {"member": "amorphous InGaZnO₄ with 6.9 OH per nm²", "note": "1s of C in SiMe3(NMe2) (which has no bond to the surface), bonded to 3 H and Si; its sort is unchecked against measurements", "r²SCAN": 288.51, "HSE06": 288.57, "PBEsol": 288.46}, {"member": "amorphous HfO₂ with 6.7 OH per nm²", "note": "1s of C in SiMe3(NMe2), bonded to 3 H and N; its sort is unchecked against measurements", "r²SCAN": 290.06, "HSE06": 290.1, "PBEsol": 289.96}, {"member": "amorphous Ta₂O₅ with 4.7 OH per nm²", "note": "1s of C in SiMe3(NMe2), bonded to 3 H and N; its sort is unchecked against measurements", "r²SCAN": 289.79, "HSE06": 289.84, "PBEsol": 289.72}]}, {"quantity": "shift from free SiMe3(NMe2)'s C bonded to 3 H and N, in eV", "methods_and_checks": ["Plane-wave PAW DFT in VASP 6.6.1, as the difference of total energies with and without a core hole, corrected on a surface for the hole's periodic images. Each functional takes the same structure, which r²SCAN+rVV10 in our DFT code relaxed, mostly from a learned potential's proposal. Each element's binding energies are tied to one measured line, so the functionals' agreement on their size shows little, and it's their changes between members that test them. The runs have a frozen core, and on our test molecules r²SCAN's 2p shifts of Al, Si, P and S were on average 6 to 7% larger than all-electron PySCF's, by up to 0.6 eV, and some metals' were off by as large a share or more. A small shift whose initial- and final-state parts nearly cancel can be off by a larger one. A member with unlike atoms of an element gives the sort that its note names. Unless the quantity names an element, that atom can be of another element from one member to the next, as the one that binds comes first. Outside metals each face has its own zero, its vacuum level, so a change of binding energy between faces includes that of their potentials, and spectra wouldn't show it as it stands. Members can differ in their site and coverage, and their own records have the known errors."], "members": [{"member": "amorphous Al₂O₃ with 7.2 OH per nm²", "note": "1s of C in SiMe3(NMe2), bonded to 3 H and N; counted from free SiMe3(NMe2)'s C bonded to 3 H and N; its sort is unchecked against measurements", "r²SCAN": 0.04, "HSE06": 0.08, "PBEsol": -0.04}, {"member": "amorphous SiO₂ with 4.1 OH per nm²", "note": "1s of C in SiMe3(NMe2) (which has no bond to the surface), bonded to 3 H and N; counted from free SiMe3(NMe2)'s C bonded to 3 H and N; its sort is unchecked against measurements", "r²SCAN": 0.19, "HSE06": 0.19, "PBEsol": 0.14}, {"member": "amorphous InGaZnO₄ with 6.9 OH per nm²", "note": "1s of C in SiMe3(NMe2) (which has no bond to the surface), bonded to 3 H and N; counted from free SiMe3(NMe2)'s C bonded to 3 H and N; its sort is unchecked against measurements", "r²SCAN": -0.62, "HSE06": -0.58, "PBEsol": -0.69}, {"member": "amorphous HfO₂ with 6.7 OH per nm²", "note": "1s of C in SiMe3(NMe2), bonded to 3 H and N; counted from free SiMe3(NMe2)'s C bonded to 3 H and N; its sort is unchecked against measurements", "r²SCAN": -1.1, "HSE06": -1.07, "PBEsol": -1.19}, {"member": "amorphous Ta₂O₅ with 4.7 OH per nm²", "note": "1s of C in SiMe3(NMe2), bonded to 3 H and N; counted from free SiMe3(NMe2)'s C bonded to 3 H and N; its sort is unchecked against measurements", "r²SCAN": -1.37, "HSE06": -1.33, "PBEsol": -1.43}], "agreement": {"margin": 0.1, "all methods": {"on_each_member's_sign": {"agree": 4, "disagree": 0, "too_close_to_tell": 1}, "on_each_pair's_order": {"agree": 10, "disagree": 0}}, "HSE06 against r²SCAN": {"on_each_member's_sign": {"agree": 4, "disagree": 0, "too_close_to_tell": 1}, "on_each_pair's_order": {"agree": 10, "disagree": 0}, "mean_difference": 0.03, "mean_absolute_difference_as_percent_of_the_mean_size": 4.5, "mean_absolute_difference_in_changes_between_members_as_percent_of_their_mean_size": 2.1}, "PBEsol against r²SCAN": {"on_each_member's_sign": {"agree": 4, "disagree": 0, "too_close_to_tell": 1}, "on_each_pair's_order": {"agree": 10, "disagree": 0}, "mean_difference": -0.07, "mean_absolute_difference_as_percent_of_the_mean_size": 10.5, "mean_absolute_difference_in_changes_between_members_as_percent_of_their_mean_size": 2.3}}}, {"quantity": "shift from free SiMe3(NMe2)'s C bonded to 3 H and Si, in eV", "methods_and_checks": ["Plane-wave PAW DFT in VASP 6.6.1, as the difference of total energies with and without a core hole, corrected on a surface for the hole's periodic images. Each functional takes the same structure, which r²SCAN+rVV10 in our DFT code relaxed, mostly from a learned potential's proposal. Each element's binding energies are tied to one measured line, so the functionals' agreement on their size shows little, and it's their changes between members that test them. The runs have a frozen core, and on our test molecules r²SCAN's 2p shifts of Al, Si, P and S were on average 6 to 7% larger than all-electron PySCF's, by up to 0.6 eV, and some metals' were off by as large a share or more. A small shift whose initial- and final-state parts nearly cancel can be off by a larger one. A member with unlike atoms of an element gives the sort that its note names. Unless the quantity names an element, that atom can be of another element from one member to the next, as the one that binds comes first. Outside metals each face has its own zero, its vacuum level, so a change of binding energy between faces includes that of their potentials, and spectra wouldn't show it as it stands. Members can differ in their site and coverage, and their own records have the known errors."], "members": [{"member": "amorphous Al₂O₃ with 7.2 OH per nm²", "note": "1s of C in SiMe3(NMe2), bonded to 3 H and Si; counted from free SiMe3(NMe2)'s C bonded to 3 H and Si; its sort is unchecked against measurements", "r²SCAN": 0.03, "HSE06": 0.06, "PBEsol": -0.05}, {"member": "amorphous SiO₂ with 4.1 OH per nm²", "note": "1s of C in SiMe3(NMe2) (which has no bond to the surface), bonded to 3 H and Si; counted from free SiMe3(NMe2)'s C bonded to 3 H and Si; its sort is unchecked against measurements", "r²SCAN": -0.24, "HSE06": -0.24, "PBEsol": -0.3}, {"member": "amorphous InGaZnO₄ with 6.9 OH per nm²", "note": "1s of C in SiMe3(NMe2) (which has no bond to the surface), bonded to 3 H and Si; counted from free SiMe3(NMe2)'s C bonded to 3 H and Si (the one at 289.62 eV in r²SCAN, 1.88 Å from its heavy neighbour); its sort is unchecked against measurements. Of its like atoms that share a line, only the one with the hole gives the shift. They differ in the gas, so a step to another member can include a change of atom.", "r²SCAN": -1.11, "HSE06": -1.07, "PBEsol": -1.23}, {"member": "amorphous HfO₂ with 6.7 OH per nm²", "note": "1s of C in SiMe3(NMe2), bonded to 3 H and Si; counted from free SiMe3(NMe2)'s C bonded to 3 H and Si; its sort is unchecked against measurements", "r²SCAN": -0.61, "HSE06": -0.59, "PBEsol": -0.69}, {"member": "amorphous Ta₂O₅ with 4.7 OH per nm²", "note": "1s of C in SiMe3(NMe2), bonded to 3 H and Si; counted from free SiMe3(NMe2)'s C bonded to 3 H and Si; its sort is unchecked against measurements", "r²SCAN": -0.93, "HSE06": -0.92, "PBEsol": -1.0}], "agreement": {"margin": 0.1, "all methods": {"on_each_member's_sign": {"agree": 4, "disagree": 0, "too_close_to_tell": 1}, "on_each_pair's_order": {"agree": 10, "disagree": 0}}, "HSE06 against r²SCAN": {"on_each_member's_sign": {"agree": 4, "disagree": 0, "too_close_to_tell": 1}, "on_each_pair's_order": {"agree": 10, "disagree": 0}, "mean_difference": 0.02, "mean_absolute_difference_as_percent_of_the_mean_size": 3.4, "mean_absolute_difference_in_changes_between_members_as_percent_of_their_mean_size": 3.4}, "PBEsol against r²SCAN": {"on_each_member's_sign": {"agree": 4, "disagree": 0, "too_close_to_tell": 1}, "on_each_pair's_order": {"agree": 10, "disagree": 0}, "mean_difference": -0.082, "mean_absolute_difference_as_percent_of_the_mean_size": 14.0, "mean_absolute_difference_in_changes_between_members_as_percent_of_their_mean_size": 4.4}}}, {"quantity": "shift from the substrate's own line, of a surface atom that the species has changed, in eV", "methods_and_checks": ["Plane-wave PAW DFT in VASP 6.6.1, as the difference of total energies with and without a core hole, corrected on a surface for the hole's periodic images. Each functional takes the same structure, which r²SCAN+rVV10 in our DFT code relaxed, mostly from a learned potential's proposal. Each element's binding energies are tied to one measured line, so the functionals' agreement on their size shows little, and it's their changes between members that test them. The runs have a frozen core, and on our test molecules r²SCAN's 2p shifts of Al, Si, P and S were on average 6 to 7% larger than all-electron PySCF's, by up to 0.6 eV, and some metals' were off by as large a share or more. A small shift whose initial- and final-state parts nearly cancel can be off by a larger one. A member with unlike atoms of an element gives the sort that its note names. Unless the quantity names an element, that atom can be of another element from one member to the next, as the one that binds comes first. Outside metals each face has its own zero, its vacuum level, so a change of binding energy between faces includes that of their potentials, and spectra wouldn't show it as it stands. Members can differ in their site and coverage, and their own records have the known errors."], "members": [{"member": "amorphous Al₂O₃ with 7.2 OH per nm²", "note": "2p3/2 of surface Al bonded to 4 O, and to N of the species; its sort is unchecked against measurements", "r²SCAN": 0.71, "HSE06": 0.74, "PBEsol": 0.66}, {"member": "amorphous HfO₂ with 6.7 OH per nm²", "note": "4f7/2 of surface Hf bonded to 6 O, and to N of the species; its sort is unchecked against measurements", "r²SCAN": 0.28, "HSE06": 0.3, "PBEsol": 0.24}, {"member": "amorphous Ta₂O₅ with 4.7 OH per nm²", "note": "4f7/2 of surface Ta bonded to 5 O, and to N of the species; its sort is unchecked against measurements", "r²SCAN": -0.28, "HSE06": -0.31, "PBEsol": -0.28}], "agreement": {"margin": 0.1, "all methods": {"on_each_member's_sign": {"agree": 3, "disagree": 0}, "on_each_pair's_order": {"agree": 3, "disagree": 0}}, "HSE06 against r²SCAN": {"on_each_member's_sign": {"agree": 3, "disagree": 0}, "on_each_pair's_order": {"agree": 3, "disagree": 0}, "mean_difference": 0.00667, "mean_absolute_difference_as_percent_of_the_mean_size": 6.3, "mean_absolute_difference_in_changes_between_members_as_percent_of_their_mean_size": 6.1}, "PBEsol against r²SCAN": {"on_each_member's_sign": {"agree": 3, "disagree": 0}, "on_each_pair's_order": {"agree": 3, "disagree": 0}, "mean_difference": -0.03, "mean_absolute_difference_as_percent_of_the_mean_size": 7.1, "mean_absolute_difference_in_changes_between_members_as_percent_of_their_mean_size": 5.1}}}]}